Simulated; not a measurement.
{"formula": "AlAsS4", "space_group": "I222", "property": "refractive index and optical absorption", "method": {"name": "r²SCAN+rVV10 by independent particles, moved to HSE06's gap, without excitons, local fields, phonons or spin–orbit coupling", "program": "dft", "known_error": "In our tests on 54 crystals with direct gaps over 1.2 eV, it missed the refractive index measured below the gap by 3% on average, while Abbe numbers were about a quarter too high, and absorption near the edge was often only half the measured."}, "notes": ["Local fields would lower the index and the absorption most for light polarised perpendicular to its chains.", "The onsets share the error of HSE06's gap. In our tests on 150 semiconductors to which it gave 1 to 4 eV, HSE06 missed the measured gap by 0.3 eV on average, and was up to about 1 eV too narrow in ionic ones.", "Coordinates of k are in the reciprocal axes of the conventional cell.", "The remaining notes are on the crystal's structure and ground state.", "The gap in r²SCAN+rVV10 is typically 20 to 30% too narrow, by our tests."], "caution": "The crystal's structure or ground state is in some doubt; see the notes after the results.", "values": {"refractive_index_at_long_wavelengths": 2.15, "electronic_permittivity": 4.64, "refractive_index_at_589_nm": 2.24, "refractive_index_at_589_nm_by_polarisation": {"along a": 2.39, "along b": 2.16, "along c": 2.16}, "birefringence_at_long_wavelengths": 0.211, "birefringence_at_589_nm": 0.225, "abbe_number": 18, "onset_of_direct_absorption_at_1_per_μm_eV": 3.4, "onset_above_band_gap_eV": 0.54, "onset_of_direct_absorption_at_10_per_μm_eV": 3.97, "direct_absorption_at_589_nm_per_μm": 0, "efficiency_of_an_ideal_solar_cell_0.5_μm_thick_by_direct_absorption_percent": 1.8}, "structure": {"cell": {"a": 5.825, "b": 5.914, "c": 8.911}, "sites": [["Al", "2a", 0, 0, 0], ["As", "2b", 0.5, 0, 0], ["S", "8k", 0.2383, 0.2923, 0.3714]], "relaxed_in": "r²SCAN+rVV10", "starting_structure": "a guess, made by putting other elements into another crystal's structure, and relaxing or resizing it with learned potentials"}, "ground_state": {"method": "r²SCAN+rVV10", "program": "dft", "energy_above_hull_meV_per_atom": 101, "magnetic_order": "none"}, "notes_on_the_results": {"notes": ["Every transition is moved up by 0.85 eV, which makes the least direct gap 2.99 eV, as in HSE06. The band gap in HSE06 is 2.86 eV, and without phonons nothing is absorbed between the two.", "The transition across r²SCAN+rVV10's least direct gap, at the zone-boundary point k = (0, 0, 1), is forbidden or nearly so: its Kane energy 2|p|²/m is under 0.01 eV. The first transition at that point whose mean Kane energy is 1 eV or more lies 2.12 eV higher.", "Direct absorption that is under 1 per μm, but can still matter in a thick piece, begins at the least direct gap of 2.99 eV.", "Some polarisation reaches 1 per μm at 3.31 eV, and at 3.52 eV all of them do, a spread of 0.22 eV. By axis, it is first reached at 3.52 eV along a, 3.41 eV along b and 3.31 eV along c.", "Up to 10 eV, the mean ε₂, smoothed by 0.1 eV, has peaks of 2.4 at 4.2 eV, 6.2 at 6.1 eV, 8.8 at 7.6 eV and 7.4 at 9.5 eV.", "Sunlight (AM1.5G) offers 2.7 mA/cm² above the band gap of 2.86 eV, of which a film 500 nm thick on a mirror, with no reflection at its front, absorbs 0.8 by direct transitions. With only the radiative loss of a perfect absorber with that gap, a film's efficiency would be 1.8%.", "The remaining notes are on the crystal's structure and ground state.", "Another structure of this formula, one built by analogy with a form of AlPS₄, in space group P-42c, lies 14 meV per atom below the crystal."]}, "run_times": {"this_property": ["HSE06 single point with band energies (6 atoms, 4×4×4 k-mesh, bands at 1 k-point): 9 s on 16 vCPUs (AMD EPYC).", "r²SCAN+rVV10 single point with independent-particle optics (6 atoms, 5×5×5 k-mesh, 50 bands, k·p interpolation between the k-points): 23 s on 4 vCPUs (AMD EPYC).", "r²SCAN+rVV10 single point with independent-particle optics (6 atoms, 5×5×5 k-mesh, 1 k-point for the optics, 12 empty bands): 15 s on 4 vCPUs (AMD EPYC).", "Together these used 4.9 vCPU-minutes."]}}